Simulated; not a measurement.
{"formula": "Ag3SnF7", "space_group": "Cm", "property": "electronic permittivity and Born charges", "method": {"name": "HSE06 perturbation theory, with the ions held, on the structure from r²SCAN", "program": "dft", "known_error": "In our tests of HSE06 on 19 crystals without moments, the electronic permittivity was typically 2% from the measured one, and at worst 35% too low."}, "notes": ["The indices and the reflectance, at normal incidence, hold well below the gap and above the vibrations, and the polarisability is by Clausius and Mossotti's relation. A single permittivity is a mean over directions, and the single index and the reflectance follow from the mean electronic permittivity. The principal indices are listed lowest first, and the birefringence is their spread.", "Tensors have x along a and y in the plane of a and b, and a Born tensor is that of the atom at its site's listed position, with a row for each direction of the field. An element's sites are numbered in the structure's order.", "The structure's stability wasn't tested in HSE06.", "The values leave out spin–orbit coupling.", "The remaining notes are on the crystal's structure and ground state.", "r²SCAN puts Cu's and Ag's filled d levels too high, so such a compound's gap is typically 1 to 2 eV too narrow, and can close.", "With spin–orbit coupling a gap in r²SCAN is usually too narrow, so it needn't be nearer the real one than the gap without."], "caution": "Some of these results are doubtful; see the notes after them.", "structure": {"cell": {"a": 7.939, "b": 7.881, "c": 5.92, "beta": 121.99}, "sites": [["Ag", "2a", 0, 0, 0], ["Ag", "4b", 0.0093, 0.2472, 0.3947], ["Sn", "2a", 0.4781, 0, 0.8682], ["F", "2a", 0.2142, 0, 0.4928], ["F", "2a", 0.3209, 0, 0.038], ["F", "2a", 0.637, 0, 0.6998], ["F", "4b", 0.178, 0.3436, 0.1707], ["F", "4b", 0.4046, 0.2462, 0.734]], "relaxed_in": "r²SCAN", "starting_structure": "a calculated one from the Alexandria database"}, "values": {"electronic_permittivity": 2.66, "refractive_index": 1.63, "principal_refractive_indices": [1.625, 1.632, 1.633], "birefringence": 0.008, "reflectance_below_the_gap": 0.057, "electronic_polarisability_Å3_per_formula_unit": 13.3, "electronic_permittivity_tensor": [[2.64, 0, 0], [0, 2.67, 0], [0, 0, 2.66]], "born_charges_e": [{"site": "Ag1", "mean": 1.41, "tensor": [[1.35, 0, 0.19], [0, 1.48, 0], [0.14, 0, 1.41]]}, {"site": "Ag2", "mean": 1.37, "tensor": [[1.57, 0.01, 0.06], [-0.01, 1.26, -0.03], [0.08, -0.02, 1.27]]}, {"site": "Sn", "mean": 4.1, "tensor": [[3.71, 0, 0.17], [0, 4.25, 0], [0.13, 0, 4.34]]}, {"site": "F1", "mean": -1.23, "tensor": [[-1.01, 0, -0.42], [0, -1.13, 0], [-0.45, 0, -1.54]]}, {"site": "F2", "mean": -1.16, "tensor": [[-1.51, 0, 0.21], [0, -0.95, 0], [0.23, 0, -1.01]]}, {"site": "F3", "mean": -1.16, "tensor": [[-1.32, 0, 0.11], [0, -1.04, 0], [0.04, 0, -1.13]]}, {"site": "F4", "mean": -1.18, "tensor": [[-1.25, 0.11, -0.21], [0.02, -1.11, 0.4], [-0.16, 0.35, -1.17]]}, {"site": "F5", "mean": -1.17, "tensor": [[-0.93, 0.07, 0.01], [0.02, -1.45, 0.04], [0.04, -0.02, -1.14]]}]}, "ground_state": {"method": "r²SCAN", "program": "dft", "energy_above_hull_meV_per_atom": 30, "magnetic_order": "none"}, "notes_on_the_results": {"notes": ["Where the gap without exact exchange is narrow or closed, as it is here, HSE06's electronic permittivity can be far off."]}, "run_times": {"this_property": ["HSE06 single point (11 atoms, 60 k-points): 23 s on 16 vCPUs (AMD EPYC).", "HSE06 DFPT permittivity and Born charges with their ground state (11 atoms, 60 k-points, further k-points of its own for the field's response): 2.4 min on 16 vCPUs (AMD EPYC).", "Together these used 44 vCPU-minutes."]}}